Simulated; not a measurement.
{"formula": "KHF2", "space_group": "I4/mcm", "property": "dielectric response", "method": {"name": "r²SCAN perturbation theory, at 0 K", "program": "dft"}, "notes": ["Any group that turns in the real crystal, and would add to the static permittivity, is held here in one orientation.", "The indices and the reflectance, at normal incidence, hold well below the gap and above the vibrations, and the polarisability is by Clausius and Mossotti's relation. A single permittivity is a mean over directions, and the single index and the reflectance follow from the mean electronic permittivity. The principal indices are listed lowest first, and the birefringence is their spread.", "Tensors have x along a and y in the plane of a and b, and a Born tensor is that of the atom at its site's listed position, with a row for each direction of the field.", "The listed frequencies are harmonic, at Γ and transverse, with each degenerate set given once. Stability away from Γ wasn't calculated.", "The remaining notes are on the crystal's structure and ground state.", "The gap of a halide in r²SCAN is typically 25 to 35% too narrow, by our tests."], "caution": "Some of these results are doubtful; see the notes after them.", "values": {"static_permittivity": 6.12, "electronic_permittivity": 1.88, "ionic_permittivity": 4.25, "refractive_index": 1.37, "principal_refractive_indices": [1.355, 1.377, 1.377], "birefringence": 0.022, "reflectance_below_the_gap": 0.024, "electronic_polarisability_Å3_per_formula_unit": 2.86, "static_permittivity_tensor": [[6.95, 0, 0], [0, 6.95, 0], [0, 0, 4.48]], "electronic_permittivity_tensor": [[1.9, 0, 0], [0, 1.9, 0], [0, 0, 1.84]], "born_charges_e": [{"site": "K", "mean": 1.16, "tensor": [[1.14, 0, 0], [0, 1.14, 0], [0, 0, 1.19]]}, {"site": "H", "mean": 0.92, "tensor": [[1.22, 0.83, 0], [0.83, 1.22, 0], [0, 0, 0.33]]}, {"site": "F", "mean": -1.04, "tensor": [[-1.18, -0.34, 0], [-0.34, -1.18, 0], [0, 0, -0.76]]}], "infrared_active_frequencies_cm-1": [137, 164, 188, 1213, 1236, 1368], "permittivity_that_each_adds": [1.93, 0.86, 0.62, 0.31, 0.03, 0.5], "other_optical_frequencies_cm-1": [100, 120, 149, 155, 155, 209, 640, 649, 1287], "highest_polar_longitudinal_frequency_cm-1": 1700}, "measured": ["The measured highest infrared-active phonon that isn't an LO mode is 1450 cm⁻¹, between 90 and 293 K, by infrared spectroscopy, on a single crystal (Coté and Thompson, 1951).", "A measured frequency includes anharmonicity, which a harmonic one leaves out, and a mode that the measurement doesn't see can lie higher.", "Measured: refractive index 1.352 (at 589 nm, middle principal value).", "Measured: refractive index 1.354 (single crystal, at 589 nm, in the basal plane)."], "structure": {"cell": {"a": 5.615, "c": 6.731}, "sites": [["K", "4a", 0, 0, 0.25], ["H", "4d", 0, 0.5, 0], ["F", "8h", 0.1434, 0.6434, 0]], "relaxed_in": "r²SCAN", "starting_structure": "a measured one from the Crystallography Open Database"}, "ground_state": {"method": "r²SCAN", "program": "dft", "energy_above_hull_meV_per_atom": 0, "magnetic_order": "none"}, "notes_on_the_results": {"notes": ["Of the 4.25 that the ions add to the mean permittivity, 1.93 comes from the vibration at 137 cm⁻¹ (kinetic energy 68% F and 31% K), 0.86 from that at 164 cm⁻¹ (50% K and 49% F) and 0.62 from that at 188 cm⁻¹ (79% F and 19% K). The polar vibrations' mean frequency, weighted by what each adds and taken over inverse squares, is 167 cm⁻¹.", "The lowest optical vibration's kinetic energy is 53% K and 47% F, and the highest one's 98% H.", "A proton lies in a short hydrogen bond, which harmonic vibrations describe poorly.", "The structure's symmetry forbids piezoelectricity."], "on_the_method": {"known_error": "In our tests against measurements, in r²SCAN, electronic permittivities of main-group and closed-shell compounds were typically 4% too high (65 crystals), and static ones under 20 were 4% off (85, mostly measured at room temperature), but no tested crystal was molecular or hydrogen-bonded."}}, "run_times": {"this_property": ["r²SCAN DFPT Γ-point phonons, permittivity and Born charges with their ground state (8 atoms, 5×5×5 k-mesh, further k-points of its own for the field's response): 14 s on 16 vCPUs (AMD EPYC)."]}}